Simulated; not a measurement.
{"material": "R-3c Zr₃O(0001) on Fm-3m YP(100)", "family": "joints between two conductors", "design": {"substrate": "YP", "film": "Zr3O", "fit": 1}, "method": "One abrupt interface between two stoichiometric slabs in vacuum, at 0 K, with the film strained to the substrate. Indices are on the axes of each space group's standard setting. Each crystal was relaxed beforehand in r²SCAN+rVV10 in VASP. The learned potential PET-MAD ranked its faces and endings, and with D3 chose the arrangement, and but for magnetic metals and some other magnets set the film's thinning and inner displacements and each slab's far face, which DFT holds as they are. r²SCAN+rVV10 in our DFT code (PAW, 480 eV, dipole correction) relaxed up to 6 Å on each side of the interface, and the same atoms of each slab alone, for up to three pairs of endings. The values are those of the pair with the highest work of separation less the cost of its two cuts, which is the potential's less what the bare slabs gain in DFT.", "check_against_measurements": {"summary": "The works were compared with published values for 30 pairs. The 6 pairs of solid elements, whose values rest on estimated surface energies, were 0.27 J/m² off (root mean square), but the 24 of a metal on a carbide, nitride or boride, mostly measured as liquid drops and then raised by 28% (the median by which the solid metals' calculated surface energies exceed their liquids' measured surface tensions), were 1.3 J/m² too high on average, and their differences hardly beat predicting none (1.15 against 1.26 J/m²). The work functions of 41 faces, nearly all of elements, were 0.31 eV off, and 0.11 eV too low on average. Works between other compounds, and the distance, are unchecked. About a fifth of the library was added after this comparison: most of its magnets, ordered alloys and semimetals, every crystal of over 24 atoms, and those with Pr, Nd or a noble gas.", "properties": {"work of separation": {"bar": "missed, with an error in a change of 1.18 J/m², against a bar of 0.45 and 1.44 for predicting no change", "least_change_taken_as_resolved": "1.45 J/m²"}, "contact potential": {"bar": "missed, with an error in a change of 0.41 eV, against a bar of 0.30 and 0.82 for predicting no change", "least_change_taken_as_resolved": "0.45 eV"}}}, "warnings": ["Nothing tests how far the two crystals would react in time, or whether this interface could be grown. Other faces, endings or oxygen contents can give very different values."], "caution": "Some of these results are doubtful; see the notes after them.", "substrate": {"formula": "YP", "space_group": "Fm-3m", "lattice_lengths_A": [5.67, 5.67, 5.67], "face": "(100)", "cells_in_the_ending": 1, "outer_planes_before_relaxing": "YP, YP at 2.8 Å", "on_the_relaxed_bare_face": "each element's outermost atom lies at a depth of 0.0 Å for P and 0.1 Å for Y", "bare_work_function_eV": 4.02}, "film": {"formula": "Zr3O", "space_group": "R-3c", "lattice_lengths_A": [5.644, 5.644, 15.541], "face": "(0001)", "cells_in_the_ending": 1, "outer_planes_before_relaxing": "Zr₃, O at 1.3 Å, Zr₃ at 2.6 Å", "on_the_relaxed_bare_face": "each element's outermost atom lies at a depth of 0.0 Å for Zr and 1.3 Å for O", "note": "The lattice lengths are the unstrained crystal's, and the bare levels the strained film's.", "bare_work_function_eV": 4.41}, "fit": "3 cells of Zr₃O(0001) on 5 of YP(100), with [1-210] along [001], in 80.4 Å² and 110 atoms; the film is strained by +0.5% and −3.3% in the plane and +1.2% along its normal", "values": {"work_of_separation_J_per_m2": 2.65, "shortest_distance_across_A": 2.69, "contact_potential_eV": 0.39}, "standard_errors": {}, "definitions": {"work_of_separation_J_per_m2": "The energy to part the interface into two relaxed slabs, with the film still strained.", "shortest_distance_across_A": "The shortest distance between an atom of the substrate and one of the film.", "contact_potential_eV": "The film's work function less the substrate's, on the bare faces that join."}, "search": ["the learned potential PET-MAD, with D3's dispersion, relaxed 32 placings of 2 pairs of endings, and has a work of separation of 2.63 J/m² for this one", "YP ends, before relaxing and in one cell of its face, in YP, YP at 2.8 Å", "Zr₃O ends, before relaxing and in one cell of its face, in Zr₃, O at 1.3 Å, Zr₃ at 2.6 Å"], "other_endings": ["in the same DFT with Zr₃O ending in O, Zr₃ at 1.3 Å, O at 2.6 Å, which ranks 0.70 J/m² behind: contact potential −0.03 eV and work of separation 1.96 J/m², with a bare work function of 3.99 eV for Zr₃O and O–Y nearest across (its joined cell's furthest atom, of O, moved 2.16 Å; less sure, for a rearranged joined cell)"], "bonding": "shortest distance across 2.69 Å (Zr–P, the film's atom first); contacts within 1.17 times their covalent radii and 0.7 Å of both atoms' shortest: Zr–P 16.2 per nm² at 2.69–3.09 Å, Zr–Y 13.7 per nm² at 3.21–3.42 Å", "structure": {"cell_A": [[4.009, 4.009, 0.0], [-12.027, 8.018, 0.0], [0.0, 0.0, 38.4]], "symbols": "Y P Y P Y P Y P Y P Y P Y P Y P Y P Y P Y P Y P Y P Y P Y P Y P Y P Y P Y P Y P Y P Y P Y P Y P Y P O Zr Zr Zr O Zr Zr Zr O Zr Zr Zr O Zr Zr Zr O Zr Zr Zr O Zr Zr Zr O Zr Zr Zr O Zr Zr Zr O Zr Zr Zr O Zr Zr Zr O Zr Zr Zr O Zr Zr Zr O Zr Zr Zr O Zr Zr Zr O Zr Zr Zr", "substrate_atoms": 50, "positions_from_the_learned_potential_A": [[-8.02, 8.02, 6.65], [-6.01, 10.03, 6.53], [-6.01, 10.02, 9.38], [-8.02, 8.02, 9.41], [-8.02, 8.02, 12.22], [-6.01, 10.02, 12.22], [-6.0, 10.03, 15.03], [-8.01, 8.03, 15.04], [-7.94, 8.06, 17.74], [-5.86, 10.09, 18.32], [-4.01, 4.01, 6.65], [-2.0, 6.02, 6.53], [-2.0, 6.02, 9.38], [-4.01, 4.01, 9.41], [-4.01, 4.01, 12.22], [-2.0, 6.01, 12.22], [-2.02, 6.0, 15.05], [-4.02, 4.0, 15.02], [-4.04, 3.95, 17.71], [-2.12, 5.98, 18.24], [-4.01, 8.02, 6.65], [-6.01, 6.02, 6.53], [-6.01, 6.02, 9.38], [-4.01, 8.02, 9.41], [-4.01, 8.02, 12.22], [-6.01, 6.01, 12.22], [-6.02, 6.0, 15.06], [-4.02, 8.01, 15.02], [-4.05, 7.99, 17.71], [-6.04, 5.9, 18.22], [-0.0, 0.0, 6.65], [2.0, 2.01, 6.53], [2.0, 2.01, 9.38], [4.01, 4.01, 9.41], [0.0, 0.0, 12.22], [-10.02, 10.02, 12.22], [-10.02, 10.02, 15.05], [-12.02, 8.02, 15.04], [-8.04, 11.99, 17.75], [-10.09, 9.95, 18.29], [-0.0, 4.01, 6.65], [-2.0, 2.01, 6.53], [-2.0, 2.01, 9.38], [-0.0, 4.01, 9.41], [0.0, 4.01, 12.22], [-2.0, 2.0, 12.22], [-1.99, 2.02, 15.04], [0.01, 4.02, 15.04], [0.06, 4.07, 17.74], [-1.93, 2.15, 18.31], [-5.34, 10.11, 31.87], [-6.64, 8.82, 30.89], [-9.84, 7.82, 30.83], [-7.62, 5.69, 30.8], [-6.25, 7.03, 29.55], [-5.83, 5.26, 28.25], [-7.98, 7.54, 28.29], [-4.91, 8.34, 28.31], [-8.49, 9.27, 26.99], [-9.81, 7.93, 25.7], [-7.66, 5.65, 25.68], [-6.72, 8.85, 25.65], [-5.37, 10.16, 24.37], [-4.93, 8.39, 23.01], [-7.09, 10.69, 23.08], [-8.04, 7.5, 23.11], [-6.29, 7.07, 21.75], [-7.72, 5.84, 20.42], [-6.73, 8.88, 20.54], [-4.54, 6.37, 20.44], [-4.0, 4.76, 31.87], [-1.3, 7.49, 30.89], [-4.5, 6.48, 30.83], [-2.27, 4.35, 30.8], [-0.9, 5.69, 29.55], [-0.49, 3.93, 28.25], [-2.63, 6.21, 28.29], [-3.58, 3.0, 28.31], [-3.15, 7.94, 26.99], [-4.47, 6.59, 25.7], [-2.31, 4.32, 25.68], [-1.38, 7.51, 25.65], [-4.06, 4.83, 24.37], [-3.67, 3.08, 23.02], [-5.81, 5.36, 23.08], [-2.7, 6.12, 23.09], [-0.97, 5.73, 21.75], [-2.2, 4.29, 20.43], [-1.66, 7.5, 20.45], [0.84, 5.32, 20.52], [1.34, 3.42, 31.87], [0.04, 2.14, 30.89], [0.85, 5.15, 30.83], [-8.96, 11.03, 30.8], [-11.59, 8.37, 29.55], [-7.17, 10.61, 28.25], [2.71, 4.87, 28.29], [-10.26, 9.68, 28.31], [-1.81, 2.59, 26.99], [0.88, 5.25, 25.7], [-8.99, 11.0, 25.68], [-0.04, 2.17, 25.65], [1.31, 3.5, 24.37], [1.71, 1.73, 23.05], [-0.43, 4.01, 23.09], [2.64, 4.86, 23.1], [0.39, 0.4, 21.83], [2.98, 3.01, 20.61], [-0.07, 2.07, 20.38], [-9.96, 7.96, 20.38]], "relaxed_positions_A": [[-8.02, 8.02, 6.65], [-6.01, 10.03, 6.53], [-6.01, 10.02, 9.38], [-8.02, 8.02, 9.41], [-8.02, 8.02, 12.22], [-6.01, 10.02, 12.22], [-6.01, 10.03, 15.01], [-8.02, 8.02, 15.05], [-7.95, 8.05, 17.73], [-5.88, 10.08, 18.3], [-4.01, 4.01, 6.65], [-2.0, 6.02, 6.53], [-2.0, 6.02, 9.38], [-4.01, 4.01, 9.41], [-4.01, 4.01, 12.22], [-2.0, 6.01, 12.22], [-2.01, 6.01, 15.03], [-4.01, 4.0, 15.03], [-4.03, 3.98, 17.7], [-2.09, 6.0, 18.22], [-4.01, 8.02, 6.65], [-6.01, 6.02, 6.53], [-6.01, 6.02, 9.38], [-4.01, 8.02, 9.41], [-4.01, 8.02, 12.22], [-6.01, 6.01, 12.22], [-6.02, 6.01, 15.02], [-4.02, 8.02, 15.03], [-4.04, 7.99, 17.7], [-6.03, 5.92, 18.25], [-0.0, 0.0, 6.65], [2.0, 2.01, 6.53], [2.0, 2.01, 9.38], [4.01, 4.01, 9.41], [0.0, 0.0, 12.22], [-10.02, 10.02, 12.22], [-10.02, 10.02, 15.01], [-12.02, 8.02, 15.06], [-8.04, 12.0, 17.74], [-10.08, 9.96, 18.36], [-0.0, 4.01, 6.65], [-2.0, 2.01, 6.53], [-2.0, 2.01, 9.38], [-0.0, 4.01, 9.41], [0.0, 4.01, 12.22], [-2.0, 2.0, 12.22], [-2.0, 2.01, 15.01], [0.01, 4.01, 15.05], [0.03, 4.08, 17.73], [-1.94, 2.14, 18.3], [-5.34, 10.1, 31.93], [-6.65, 8.82, 30.95], [-9.85, 7.82, 30.9], [-7.62, 5.69, 30.86], [-6.25, 7.03, 29.61], [-5.84, 5.26, 28.32], [-7.98, 7.54, 28.35], [-4.92, 8.34, 28.38], [-8.5, 9.27, 27.05], [-9.82, 7.92, 25.76], [-7.66, 5.65, 25.74], [-6.73, 8.85, 25.72], [-5.39, 10.15, 24.42], [-4.96, 8.39, 23.07], [-7.09, 10.7, 23.13], [-8.05, 7.49, 23.17], [-6.32, 7.07, 21.8], [-7.73, 5.81, 20.5], [-6.72, 8.88, 20.57], [-4.55, 6.41, 20.52], [-4.01, 4.76, 31.93], [-1.3, 7.49, 30.95], [-4.5, 6.48, 30.9], [-2.28, 4.35, 30.86], [-0.91, 5.69, 29.61], [-0.49, 3.93, 28.32], [-2.63, 6.2, 28.35], [-3.58, 2.99, 28.38], [-3.15, 7.94, 27.05], [-4.47, 6.59, 25.76], [-2.32, 4.32, 25.74], [-1.38, 7.51, 25.72], [-4.06, 4.83, 24.42], [-3.68, 3.08, 23.06], [-5.82, 5.34, 23.14], [-2.71, 6.12, 23.15], [-0.97, 5.73, 21.79], [-2.21, 4.31, 20.49], [-1.62, 7.47, 20.5], [0.86, 5.33, 20.56], [1.34, 3.42, 31.93], [0.03, 2.14, 30.95], [0.85, 5.14, 30.9], [-8.96, 11.03, 30.86], [-11.6, 8.36, 29.61], [-7.17, 10.61, 28.32], [2.71, 4.87, 28.35], [-10.26, 9.68, 28.38], [-1.81, 2.59, 27.05], [0.87, 5.25, 25.76], [-9.0, 11.0, 25.74], [-0.05, 2.16, 25.72], [1.31, 3.5, 24.42], [1.72, 1.74, 23.11], [-0.43, 4.0, 23.12], [2.64, 4.86, 23.17], [0.4, 0.42, 21.87], [3.01, 3.04, 20.67], [-0.08, 2.07, 20.44], [-9.96, 7.96, 20.43]], "largest_force_eV_per_A": 0.027}, "notes_on_the_results": {"warnings": ["YP has few states at its Fermi level, which its faces, strain or doping can therefore move, and it's calculated without spin–orbit coupling."]}, "run_times": ["structure search with the learned potential PET-MAD and D3 (110 atoms): 171 s on 16 vCPUs (AMD EPYC).", "r²SCAN+rVV10 relaxation of a slab in our DFT code, 5 runs (50 to 110 atoms): 26 to 654 s each on 16 vCPUs (AMD EPYC, Intel Xeon).", "r²SCAN+rVV10 single point of a slab in our DFT code, 2 runs (110 atoms): 175 to 197 s each on 60 vCPUs (AMD EPYC).", "r²SCAN+rVV10 single point of a slab in our DFT code, 3 runs (50 to 60 atoms): 65 to 179 s each on 16 vCPUs (AMD EPYC, Intel Xeon)."]}